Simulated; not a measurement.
{"material": "amorphous Si₆₅H₁₉N₁₆ at 2.004 g/cm³", "nominal_atomic_percent": {"H": 19.0, "N": 16.0, "Si": 65.0}, "how_its_cells_were_made": "Learned potentials (NEPs) cooled 6 melts of about 114 atoms (starting temperature 3000 to 3400 K) at 6.5 to 28 K/ps, at the stated density. Of several coolings of each, the amorphous one of lowest energy was annealed by the learned potential PET-MAD. The amorphous ones were 6 from NEP89. VASP, in r²SCAN+rVV10 without spin, then relaxed each glass's atoms at 0 K. Springs hindered gas molecules from forming while it was hot. The density is an input. So fast a quench leaves far more dangling bonds than a real film has, and the composition may really crystallise or unmix.", "cells": 6, "density": {"method": "It's an input.", "g_per_cm3": 2.0}, "pressure": {"method": "The static pressure at that density, in r²SCAN+rVV10 by our DFT code.", "known_error": "It was within 1.5 GPa of VASP's in 19 films. It depends on the quench, and isn't a prediction of a deposited film's stress.", "gpa": -2.3}, "thermal_conductivity": {"method": "Calculated by the harmonic theory of Allen and Feldman, in r²SCAN+rVV10 without spin, by our plane-wave PAW DFT code. That relaxed each cell's atoms again at its volume, to 0.003 eV/Å, and found its force constants by perturbation theory, at 500 eV and the k-point (¼, ¼, ¼). They were interpolated to 4×4×4 wavevectors, with the long-ranged forces of the Born charges. Those forces are left out in cells 4 and 5, where the filled and empty levels at that k-point, which may be a defect's, lie within 0.5 eV, and the levels there are smeared by 0.05 eV. A mode's diffusivity sums its couplings to the others by the heat flux, and we gave that sum's delta function a Gaussian's standard deviation of 1.1 to 1.3 meV, which is four spacings of the lower half of the modes. The modes have Bose–Einstein statistics, and the structure is frozen at every temperature. Anharmonicity, the long free paths of sound waves, any electrons' heat and a film's interfaces are left out.", "known_error": "It failed its check, and can read far too low. For 17 films of silicon nitride, silicon and carbon at room temperature, it gave a median 0.7 of the measured value, and 0.4 to 1.0 for eight in ten. It told them apart no better than one constant does. Hydrogenated silicon came out at a third of the measured value, and a bulk diamond-like carbon at under a tenth. Three carbon films read 0.8 to 1.5 at room temperature, and 0.4 to 0.9 at 100 K.", "numerical_tests": "In tests on ten networks' cells, more k-points moved the value at 300 K by 1% or less, and the Born charges' forces by up to 3%. Twice the atoms raised silicon's by 11%. VASP's force constants, with our own sum, agreed within about 1% in one cell.", "cautions": ["Some of these results are doubtful; see the notes after them."], "at_300_k_w_per_m_k": 0.559, "its_standard_error_over_the_cells": 0.01, "by_cell_at_300_k_w_per_m_k": {"1": 0.535, "2": 0.57, "3": 0.563, "4": 0.554, "5": 0.525, "6": 0.609}, "thermal_diffusivity_at_300_k_mm2_per_s": 0.351, "by_temperature_w_per_m_k": {"100 K": 0.326, "150 K": 0.432, "200 K": 0.495, "250 K": 0.534, "300 K": 0.559, "400 K": 0.589, "500 K": 0.604, "600 K": 0.613}, "notes_on_the_results": {"cautions": ["In cells 1, 2, 3, 4 and 6, halving or doubling the Gaussian changes the value at 100 K by 11 to 14%."]}}, "minimum_thermal_conductivity": {"method": "Cahill and Pohl's formula, for comparison, with the speeds of sound from Voigt's averages of VASP's r²SCAN+rVV10 elastic constants. For those a learned potential proposed how the ions follow a strain.", "known_error": "For 17 films, the value at 300 K was a median 0.75 of the measured one, and 0.55 to 1.5 for eight in ten. It told them apart no better than one constant does.", "longitudinal_and_transverse_speeds_km_per_s": [6.82, 4.15], "at_300_k_w_per_m_k": 1.1, "at_high_temperature_w_per_m_k": 1.3}, "thermodynamics": {"method": "Our harmonic sums over the same r²SCAN+rVV10 modes of our DFT code, at constant volume.", "known_error": "They weren't checked against measurements. They leave out anharmonicity, expansion, the glass transition and the configurational entropy.", "heat_capacity_j_per_g_k": {"100 K": 0.289, "150 K": 0.464, "200 K": 0.605, "250 K": 0.714, "300 K": 0.796, "400 K": 0.908, "500 K": 0.978, "600 K": 1.02}, "vibrational_entropy_at_300_k_j_per_k_and_mole_of_atoms": 15.6, "zero_point_energy_mev_per_atom": 102.0}, "vibrations": {"method": "Our sums over the same harmonic r²SCAN+rVV10 modes and Allen–Feldman diffusivities of our DFT code, with the cells pooled. A participation ratio is 1 where all atoms share a mode's energy equally.", "known_error": "They weren't checked against measurements. In four cells of various glasses, VASP's wavenumbers agreed within about 5 cm⁻¹ (root mean square). So small a cell describes the lowest band poorly, and overstates a localised mode's participation ratio.", "columns": ["per cent of the modes", "their mean diffusivity in mm²/s", "per cent of the conductivity at 300 K", "their mean participation ratio at Γ", "per cent of the infrared intensity at Γ, by the Born charges of cells 1, 2, 3 and 6"], "by_wavenumber_per_cm": {"0 to 200": [21.2, 0.654, 57.9, 0.38, 1.0], "200 to 400": [27.5, 0.332, 33.4, 0.38, 4.3], "400 to 600": [23.8, 0.107, 7.5, 0.22, 10.1], "600 to 800": [10.4, 0.038, 0.7, 0.06, 30.9], "800 to 1000": [9.4, 0.044, 0.5, 0.08, 39.9], "1000 to 1200": [1.2, 0.006, 0.0, 0.03, 3.5], "1200 to 1400": [0.1, 0.0, 0.0, 0.01, 0.3], "1400 to 1600": [0.1, 0.0, 0.0, 0.02, 0.1], "2000 to 2200": [4.3, 0.003, 0.0, 0.01, 5.5], "2200 to 2400": [1.2, 0.001, 0.0, 0.01, 1.9], "3200 to 3400": [0.2, 0.001, 0.0, 0.01, 2.2], "3400 to 3600": [0.5, 0.0, 0.0, 0.01, 0.2]}}, "dielectric_response": {"method": "Perturbation theory in r²SCAN+rVV10 by our DFT code, on a shifted 2×2×2 mesh, with the ions' part from the harmonic modes at Γ. One soft mode can dominate that part in a cell, so these are medians over cells 1, 2, 3 and 6.", "known_error": "These weren't checked against measurements, and defect levels in a quenched cell's gap can inflate them. In 16 cells the electronic constant was a median 7% above that of a method in VASP, and the static one 11%.", "electronic_dielectric_constant": 10.1, "static_dielectric_constant": 12.1, "mean_born_charges_e": {"H": -0.45, "N": -2.98, "Si": 0.87}}, "run_times": ["r²SCAN+rVV10 relaxation, perturbation theory with a field and Allen–Feldman sums in our DFT code, 4 runs (114 to 115 atoms): 1,777 to 2,000 s each on 16 vCPUs (AMD EPYC).", "r²SCAN+rVV10 relaxation, perturbation theory and Allen–Feldman sums in our DFT code, 2 runs (114 to 115 atoms): 1,717 to 1,813 s each on 16 vCPUs (AMD EPYC)."]}